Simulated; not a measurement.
{"formula": "LiLaHf2N4", "space_group": "Cmcm", "property": "spin–orbit splittings at the band edges", "method": {"name": "r²SCAN with spin–orbit coupling", "program": "dft", "known_error": "In our tests on 11 semiconductors with no atom heavier than tellurium, r²SCAN's split-off energies were typically 5% under the measured ones (in Carrier and Wei, arXiv:cond-mat/0403409), while its gaps are usually too narrow, and its spin splittings have had only one test against measurement (Sakano et al., arXiv:1205.3005)."}, "notes": ["The bands, and so the gap, were made self-consistent with spin–orbit coupling, with no atom moved.", "The crystal has an inversion, which with time reversal keeps every level twofold, so no band's spins are split.", "Coordinates of k are in the reciprocal axes of the conventional cell."], "caution": "Some of these results are doubtful; see the notes after them.", "values": {"r²SCAN_gap_without_the_coupling_eV": 0.4, "r²SCAN_gap_with_the_coupling_eV": 0.39, "valence_top_at": "Γ", "conduction_bottom_at": "zone-boundary point k = (0, 1, 0)", "valence_spin_splitting_meV": 0, "valence_spin_splitting_coefficient_α_eV_Å": 0, "conduction_spin_splitting_meV": 0, "conduction_spin_splitting_coefficient_α_eV_Å": 0}, "structure": {"cell": {"a": 3.291, "b": 10.812, "c": 11.068}, "sites": [["Li", "4c", 0, 0.1635, 0.25], ["La", "4c", 0, 0.8961, 0.25], ["Hf", "8f", 0, 0.3653, 0.5572], ["N", "4a", 0, 0, 0], ["N", "4c", 0, 0.5665, 0.25], ["N", "8f", 0, 0.261, 0.1078]], "relaxed_in": "r²SCAN", "starting_structure": "a calculated one from the Alexandria database"}, "ground_state": {"method": "r²SCAN", "program": "dft", "energy_above_hull_meV_per_atom": 0, "magnetic_order": "none"}, "notes_on_the_results": {"notes": ["Without the coupling, the valence edge at Γ has three levels within 172 meV. With it, the second pair of levels there lies 76 meV lower than the first, and the third 207 meV lower. The closest fit to one threefold level has a split-off energy of 106 meV. That doesn't count as a value, since without the coupling another level lies only 232 meV beyond them, and may be among those pairs.", "Without the coupling, the conduction edge isn't a threefold level that lies clear of the other bands, so it gets no split-off energy.", "The remaining notes are on the crystal's structure and ground state.", "In r²SCAN, a gap as narrow as this crystal's is often half the real one, or less."]}, "run_times": {"this_property": ["r²SCAN+SOC single point with band energies (16 atoms, 80 k-points, with a search for the band edges over many further k-points): 14 s on 16 vCPUs (AMD EPYC)."]}}